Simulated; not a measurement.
{"property": "capture of carriers at a defect's level", "host": "Hf₀.₅Zr₀.₅O₂ in hafnia's polar orthorhombic form, with Hf and Zr in alternate (001) planes", "formula": "HfZrO4", "space_group": "Pc", "defect": "Rh on a site of Hf", "symbol": "Rh_Hf", "level": "(0/-1)", "series": ["Capture at the levels of Rh_Hf in Hf₀.₅Zr₀.₅O₂ in hafnia's polar orthorhombic form, with Hf and Zr in alternate (001) planes", "Capture at the (0/-1) level of Rh_Hf in Hf₀.₅Zr₀.₅O₂ in hafnia's polar orthorhombic form, with Hf and Zr in alternate (001) planes, alone and with a neighbouring defect", "Capture at the (0/-1) level of defects on a site of Hf in Hf₀.₅Zr₀.₅O₂ in hafnia's polar orthorhombic form, with Hf and Zr in alternate (001) planes", "Capture at the (0/-1) level of Rh on a cation's site, in several hosts"], "method": "Every value is calculated by DFT, and not measured, in our plane-wave PAW DFT code. Each is under its method's name: the screened hybrid HSE06; DD-r²SCAN, which is r²SCAN with a share of 1/ε∞ = 0.205 of unscreened exact exchange; the middle-range hybrid HISS; or plain r²SCAN, whose gap is too narrow. The cell has 144 sites, on r²SCAN's lattice, with one mean-value k-point and smooth cutoffs centred on 510 eV (HSE06 and HISS) and 540 eV (DD-r²SCAN and r²SCAN). Each charge's start came from a search of many sites, shapes and spins in r²SCAN and HSE06. HSE06 relaxed those starts. To find two states that a downhill path joins, one charge's structure is then given the other charge and relaxed. Each method relaxed both states at those spins, and followed each along the line through the minima, with closed shells kept unpolarised. Lower electronic states were searched for at both minima's structures, and not at the other points. The points take a looser SCF tolerance than the default, which moved a test's energy by under 0.2 meV. Where the carrier leaves its orbital on the defect, the difference of the two curves is extended as a straight line. Levels have Kumagai and Oba's correction (Phys. Rev. B 89, 195205), and count from that method's own band edges. The ions beyond the cell are added, as a second vibration that a point charge displaces, to the relaxation energies, Huang–Rhys factors, light, barriers and cross-sections. Cross-sections follow Alkauskas, Yan and Van de Walle (Phys. Rev. B 90, 075202), on each method's anharmonic curves. All take HSE06's electron–phonon coupling with the bands within 26 meV of the edge, uncorrected for the cell's charge, and a point charge's Sommerfeld factor at HSE06's harmonic mean mass. That analysis is by our own code. There is no spin–orbit coupling, dispersion term, vibrational entropy or narrowing of the gap by vibrations.", "lab_check": {"result": "This kind missed most of the marks that were set before it was compared with measurements. Only its levels passed. The figures are HSE06's, mostly for Si, Ge and GaN, and no gate oxide or silicon nitride was checked.", "levels": "Passed in HSE06 and DD-r²SCAN, and missed in the other two. 55 of 57 were found, and missed by 0.13 eV on average (10% of the gap), and by up to 0.67. DD-r²SCAN's missed by 0.13, HISS's by 0.18 and r²SCAN's by 0.28. Differences within a host missed by 0.14 eV, which is 90% of their mean size, though those over 0.2 eV had the right sign in 93% of pairs. The only three in oxides (Ga₂O₃ and ZnO) were all about 0.4 eV too shallow (34 to 71% of their depth). HSE06's gaps of GaN and AlN are 8% too narrow, and the other hybrids' 5 to 16% too wide. Oxides' gaps may be further off.", "relaxation_energies": "Missed. 20 were too large by 0.17 eV on average (53% of the measured mean), as an offset and not a factor, and the other hybrids' were larger still. In GaN about 0.07 eV of that comes from how the measured ones are defined. Changes within a host were good to 28%, and those over 0.1 eV had the right sign in 96% of pairs. Ten phonon energies were 37% too low, largely as they leave out the ions beyond the cell.", "light": "Missed. All 16 energies were too low, by 0.45 eV on average (17%; DD-r²SCAN's missed by 12% and HISS's by 11%) and by up to 1.3 in ZnO, though changes over 0.2 eV within a host all had the right sign. Ten widths in GaN were within 11% on average, but their order was unreliable.", "cross_sections": "Missed badly. 30 of 44 got a value. The 16 that release under three times their relaxation energy were off by a median factor of 10, and by up to 10⁵. The other 14 were off by a median factor of about 6,000, and by up to 10¹⁰ or more, nearly all too low, as were all 7 at attractive centres.", "barriers": "Missed. The cross-sections' own had a value for only 11, which missed by 0.02 eV on average, or as much as their size. Of the 16 classical barriers on the curves, 8 were under 0.1 eV, and the rest were 0.12 to 2.3 eV. So a high barrier or a small cross-section here doesn't show that the real capture is slow."}, "known_error": "A random sample, of 69 levels of 25 defects, was repeated in HSE06 in a cell about twice as large, at one k-point. In gaps over 2 eV the levels moved by 0.3% of the gap on average, the relaxation energies by 1.5% of their mean and the barriers by 5% of theirs. In narrower gaps those were 1.3%, 7% and 27%, the last mostly in a few cases. Cross-sections typically moved under twofold, but at worst by over 10⁵ (in Ge). By the later, fuller set of those repeats, about one in nine distances between the minima, and one in seven Huang–Rhys factors, moved by 10% or more. Searching 26 crossings in all coordinates changed their barriers by about 20% of their mean, and lowered 5 by over 0.1 eV. In a small cell, VASP's HSE06 repeated 172 sums of the two relaxation energies to 0.3% of their mean in the wider gaps, and to 0.5% in the narrower. In one more it ended in another electronic state, and was 55% higher. A barrier that rests on an extended curve is rough. Searching 47 defects again, with three times the random moves, found a state that was over 0.1 eV lower at 5 of their 154 stable charges (3%), all in oxides.", "definitions": "Q is the mass-weighted distance along the straight line from the higher charge's minimum (x = 0) to the lower's (x = 1). A charge's relaxation energy is its energy at the other's structure above its own minimum. Its phonon energy is from the cell's curvature along Q about that minimum, and its Huang–Rhys factor counts the phonons in its relaxation. A barrier on the curves is the least classical energy at which the two states meet, with the carrier at its band's edge. Tunnelling or a crossing off the line can make a real activation energy far lower, and a repulsive centre's field adds to it. Marcus's is (released − λ)²/4λ, for the mean relaxation energy λ, where the two are within twofold. A capture is inverted if it releases more than the final charge's relaxation energy. Light's energies are vertical ones, between the level and that band's edge. They're given where they lie in the gap and both charges keep the carrier on the defect, and don't show that it glows. A width is at half height, for a Gaussian. It takes one vibration along the line for all those in the cell, and so is narrower than they would give wherever soft and stiff ones both take part. A cross-section is for direct capture by many phonons alone, into one final structure, and is the coefficient over √(3kT/m), with the density-of-states mass. It leaves out capture through excited or hydrogen-like states, other vibrations, Auger capture and light, so a real one can be far larger. The carrier is taken to be in its band, though many oxides trap holes by themselves. A host's atom between the sites, with an empty site beside it, has sometimes just swung aside by about 1 Å, with its bonds whole. A small v is a vacancy.", "notes_with_values_in_HSE06_unless_they_name_another_method": ["In this host HSE06 traps a hole with no defect, about 0.35 eV from its band's edge. So a defect binds one only by as much as its level is deeper than that."], "band_gap_eV": {"HSE06": 5.62, "DD-r²SCAN": 6.33, "HISS": 6.49, "r²SCAN": 4.47}, "level_above_valence_band_eV": {"HSE06": 1.91, "DD-r²SCAN": 2.25, "HISS": 2.27, "r²SCAN": 1.41}, "distance_between_the_minima_u½Å": {"HSE06": 1.78, "DD-r²SCAN": 1.78, "HISS": 1.75, "r²SCAN": 1.74}, "longest_move_of_an_atom_Å": {"HSE06": 0.15, "DD-r²SCAN": 0.16, "HISS": 0.18, "r²SCAN": 0.14}, "part_of_each_relaxation_energy_from_ions_beyond_the_cell_eV": 0.29, "states": [{"charge": 0, "net_spin_μB": 1, "structure_in_HSE06": "One Rh lies on a 7-fold site of Hf, with 6 O at 1.94 to 2.09 Å.", "relaxation_energy_eV": {"HSE06": 0.89, "DD-r²SCAN": 0.9, "HISS": 0.96, "r²SCAN": 0.8}, "phonon_energy_meV": {"HSE06": 42, "DD-r²SCAN": 43, "HISS": 45, "r²SCAN": 40}, "Huang_Rhys_factor": {"HSE06": 18.0, "DD-r²SCAN": 18.0, "HISS": 18.0, "r²SCAN": 16.0}}, {"charge": -1, "net_spin_μB": 0, "structure_in_HSE06": "One Rh lies 0.35 Å from a 7-fold site of Hf, with 6 O at 1.98 to 2.25 Å.", "relaxation_energy_eV": {"HSE06": 0.92, "DD-r²SCAN": 0.94, "HISS": 0.99, "r²SCAN": 0.84}, "phonon_energy_meV": {"HSE06": 40, "DD-r²SCAN": 40, "HISS": 42, "r²SCAN": 38}, "Huang_Rhys_factor": {"HSE06": 19.0, "DD-r²SCAN": 20.0, "HISS": 20.0, "r²SCAN": 18.0}}], "electron_capture": {"reaction": "Rh_Hf(0) + e⁻ → Rh_Hf(-1)", "centre": "neutral", "energy_released_eV": {"HSE06": 3.71, "DD-r²SCAN": 4.08, "HISS": 4.23, "r²SCAN": 3.06}, "barrier_on_the_curves_eV": {"DD-r²SCAN": "over 2.5", "HISS": "over 2.5"}, "Marcus's_barrier_eV": {"HSE06": 2.17, "DD-r²SCAN": "over 2.5", "HISS": "over 2.5", "r²SCAN": 1.53}, "emitted_light_eV": {"HSE06": 2.78, "DD-r²SCAN": 3.13, "HISS": 3.24, "r²SCAN": 2.22}, "its_width_at_0_K_eV": {"HSE06": 0.53, "DD-r²SCAN": 0.54, "HISS": 0.56, "r²SCAN": 0.51}, "absorbed_light_that_frees_the_carrier_eV": {"HSE06": 4.59, "DD-r²SCAN": 4.98, "HISS": 5.18, "r²SCAN": 3.86}, "doubts_on_the_cross_section": "In HSE06 the capture releases over three times its relaxation energy, where one vibration gives far too little, and other routes usually take over.", "direct_multiphonon_cross_section_at_300_K_cm²": {"HSE06": "under 1e-24", "DD-r²SCAN": "under 1e-24", "HISS": "under 1e-24", "r²SCAN": "under 1e-24"}, "in_HSE06": {"coupling_eV_per_u½Å": 0.018, "coupling_taken_at": "Rh_Hf(-1)", "Sommerfeld_factor_at_300_K": 1.0}}, "hole_capture": {"reaction": "Rh_Hf(-1) + h⁺ → Rh_Hf(0)", "centre": "attractive", "energy_released_eV": {"HSE06": 1.91, "DD-r²SCAN": 2.25, "HISS": 2.27, "r²SCAN": 1.41}, "barrier_rests_on_an_extended_curve_in": "HSE06, DD-r²SCAN, HISS and r²SCAN", "Marcus's_barrier_eV": {"HSE06": 0.28, "DD-r²SCAN": 0.48, "HISS": 0.43, "r²SCAN": 0.11}, "emitted_light_eV": {"HSE06": 1.03, "DD-r²SCAN": 1.35, "HISS": 1.31, "r²SCAN": 0.61}, "its_width_at_0_K_eV": {"HSE06": 0.5, "DD-r²SCAN": 0.51, "HISS": 0.53, "r²SCAN": 0.47}, "absorbed_light_that_frees_the_carrier_eV": {"HSE06": 2.84, "DD-r²SCAN": 3.2, "HISS": 3.26, "r²SCAN": 2.25}, "doubts_on_the_cross_section": "With the coupling at Rh_Hf(-1) instead, HSE06 gives 9.3e-20 cm². An attractive centre often captures much faster through its hydrogen-like states.", "direct_multiphonon_cross_section_at_300_K_cm²": {"HSE06": 1.4e-17, "DD-r²SCAN": 1.7e-19, "HISS": 5.8e-19, "r²SCAN": 9.2e-16}, "its_range_among_the_hybrids_in_decades": 1.9, "in_HSE06": {"coupling_eV_per_u½Å": 0.011, "coupling_taken_at": "Rh_Hf(0)", "Sommerfeld_factor_at_300_K": 9.0, "coefficient_at_300_K_cm³_per_s": 1e-10, "cross_section_cm²": {"150 K": 9.7e-18, "450 K": 2.8e-17}, "its_activation_energy_near_300_K_eV": 0.04}}, "agreement_between_methods": {"the_level_lies": {"in the gap's lower half": "HSE06, DD-r²SCAN, HISS and r²SCAN"}, "the_lower_barrier_on_the_curves_is": {"the hole's": "HSE06, DD-r²SCAN, HISS and r²SCAN"}, "the_electron's_capture_is": {"inverted": "HSE06, DD-r²SCAN, HISS and r²SCAN"}, "the_hole's_capture_is": {"inverted": "HSE06, DD-r²SCAN, HISS and r²SCAN"}, "range_of_λ_among_the_hybrids_as_percent_of_its_mean": 7}, "atoms_in_HSE06": {"orbital_that_takes_the_carrier": "By Löwdin's projections at x = 0.5 and one k-point, which can make like atoms differ, it has 68% on Rh1 (mostly d), 8% on O5 (mostly p), 7% on O2 (mostly p) and 6% on O1 (mostly p), and 1% on the half of the atoms that is furthest from the defect.", "bonds_and_near_distances_that_change_most_Å_from_0_to_-1": ["O5–Rh1 2.071 → 2.249", "O2–Rh1 1.975 → 2.110", "O5–Hf1 2.351 → 2.240", "Zr1–O2 2.216 → 2.106", "Hf2–O2 2.223 → 2.132", "Zr1–O7 2.288 → 2.359"], "columns": "atom | place at x = 0, in Å from the defect's middle | move to x = 1, in Å | moments at x = 0 and 1, in μB | Bader charges likewise", "nearest_atoms": ["Rh1 | 0.00 0.00 0.00 | 0.03 0.00 0.07 | 0.70 0.00 | 1.73 1.44", "O1 | 0.32 -0.94 1.67 | -0.03 0.00 0.13 | 0.06 0.00 | -1.17 -1.21", "O2 | -1.03 -1.46 -0.83 | -0.03 -0.09 -0.02 | 0.10 0.00 | -1.19 -1.27", "O3 | 1.54 -0.95 -0.86 | 0.03 0.02 0.01 | -0.01 0.00 | -1.22 -1.25", "O4 | 1.06 1.37 1.08 | 0.00 0.03 0.02 | 0.00 0.00 | -1.25 -1.26", "O5 | 0.74 1.34 -1.39 | 0.09 0.10 -0.06 | 0.09 0.00 | -1.25 -1.32", "O6 | -1.52 1.03 1.00 | -0.02 0.01 0.03 | 0.00 0.00 | -1.26 -1.28", "Hf1 | 2.43 2.43 -0.17 | -0.02 -0.02 -0.03 | 0.00 0.00 | 2.78 2.78", "Zr1 | -0.51 -2.57 -2.68 | -0.03 0.03 0.04 | 0.00 0.00 | 2.74 2.73", "Hf2 | -2.83 -2.56 -0.13 | 0.03 0.00 -0.01 | 0.00 0.00 | 2.78 2.77", "O7 | 1.06 -3.61 -3.98 | 0.01 -0.01 -0.01 | 0.00 0.00 | -1.38 -1.39"]}, "curves_in_HSE06": {"columns": "x | Q in u½Å | the cell's energy in eV above its own minimum, of Rh_Hf(0) | of Rh_Hf(-1). Brackets mark a point that the curve leaves out, as one charge's electrons are changing their state there or before it, and a dash one that wasn't obtained.", "points": ["-1.76 | -3.13 | 2.633 | 5.737", "-1.34 | -2.38 | 1.427 | 3.938", "-0.91 | -1.62 | 0.623 | 2.523", "-0.47 | -0.83 | 0.154 | 1.427", "0.00 | 0.00 | 0.000 | 0.639", "0.25 | 0.44 | 0.040 | 0.353", "0.50 | 0.89 | 0.158 | 0.155", "0.75 | 1.33 | 0.346 | 0.038", "1.00 | 1.78 | 0.601 | 0.000", "1.48 | 2.63 | 1.250 | 0.135", "2.01 | 3.57 | (2.140) | 0.594", "2.56 | 4.55 | – | 1.398", "3.13 | 5.57 | – | 2.602"]}, "host_crystal": {"primitive_cell_Å": ["0.0000 5.0511 0.0000", "-0.0077 0.0000 5.0781", "5.2654 0.0000 -0.0080"], "supercell_matrix": [[-2, 1, -1], [1, -2, -1], [-1, -2, 1]], "nearest_image_Å": 12.5, "means_over_directions_in_r²SCAN": {"optical_permittivity": 4.88, "static_permittivity": 23.6, "mean_longitudinal_optical_phonon_meV": 83}, "masses_of_one_band_and_valley_in_HSE06": {"electron": {"density_of_states": 1.8, "harmonic_mean": 1.8}, "hole": {"density_of_states": 2.5, "harmonic_mean": 1.7}}}, "run_times": ["HSE06 relaxation and search for lower electronic states in our DFT code, 3 runs (144 atoms): 35 to 40 s each on one H100.", "HSE06 in our DFT code: both charges' relaxations, the points of both curves, and the searches for lower electronic states (144 atoms): 251 s on one H100.", "HSE06 relaxation of the perfect supercell, and band edges in the primitive cell, in our DFT code (144 atoms): 24 s on one H200.", "HSE06 electron–phonon couplings with the band edges in our DFT code (144 atoms): 148 s on one H100.", "DD-r²SCAN in our DFT code: both charges' relaxations, the points of both curves, and the searches for lower electronic states (144 atoms): 305 s on one H100.", "DD-r²SCAN relaxation of the perfect supercell, and band edges in the primitive cell, in our DFT code (144 atoms): 24 s on one H200.", "HISS in our DFT code: both charges' relaxations, the points of both curves, and the searches for lower electronic states (144 atoms): 353 s on one H100.", "HISS relaxation of the perfect supercell, and band edges in the primitive cell, in our DFT code (144 atoms): 34 s on one H200.", "r²SCAN in our DFT code: both charges' relaxations, the points of both curves, and the searches for lower electronic states (144 atoms): 1,201 s on 32 vCPUs (AMD EPYC 9755).", "r²SCAN relaxation of the perfect supercell, and band edges in the primitive cell, in our DFT code (144 atoms): 17 s on 32 vCPUs (AMD EPYC)."]}